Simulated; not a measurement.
{"formula": "BaAsSe3", "space_group": "P2_1/c", "property": "point defect", "of": {"defect": "F on Se's site", "site": ["Se", "4e", 0.1269, 0.1938, 0.9536]}, "method": {"name": "r²SCAN+rVV10 supercell at one k-point, searched from several starting structures in PBEsol, corrected for its size, and set against HSE06's band edges", "program": "VASP 6.6.1, with our DFT code for the band edges and the permittivity, and pydefect 0.10.1 for the correction"}, "notes": ["F₂ is taken as no richer than at 1000 K and 1 bar, and all else is at 0 K.", "The remaining notes are on the crystal's structure and ground state.", "The gap in r²SCAN+rVV10 is typically 20 to 30% too narrow, by our tests."], "caution": "Some of these results are doubtful; see the notes after them.", "values": {"host_band_gap_eV": 2.42, "stable_charges": [1, -1], "further_charges_may_be_stable": true, "transition_levels": [{"charges": "+1/-1", "above_valence_band_eV": 0.94, "below_conduction_band_eV": 1.48}], "formation_energy_with_fermi_level_at_valence_band_top_eV": {"+1": 0.56, "-1": 2.44}, "formation_energy_with_fermi_level_in_mid_gap_eV": 1.23, "growth_for_these_energies": {"favours_the_defect": "most", "chemical_potentials_from_elements_at_0_K_eV": {"F": -3.77, "Se": 0.0}, "in_equilibrium_with": ["the phases into which the crystal would decompose, in its place", "elemental Se", "solid Ba₂As₂Se₅ from the Materials Project", "solid BaAsSe₂F (structure by analogy)"]}}, "structure": {"cell": {"a": 7.187, "b": 8.158, "c": 12.392, "beta": 124.15}, "sites": [["Ba", "4e", 0.207, 0.1025, 0.2495], ["As", "4e", 0.1257, 0.614, 0.067], ["Se", "4e", 0.1269, 0.1938, 0.9536], ["Se", "4e", 0.2936, 0.7083, 0.965], ["Se", "4e", 0.3602, 0.5047, 0.2722]], "relaxed_in": "r²SCAN+rVV10", "starting_structure": "a calculated one from the Alexandria database"}, "ground_state": {"method": "r²SCAN+rVV10", "program": "our DFT code", "energy_above_hull_meV_per_atom": 11, "magnetic_order": "none"}, "notes_on_the_results": {"notes": ["Charges from +1 to −1 were calculated, in a supercell of 60 atoms whose images lie 10.9 Å apart. There, at one mean-value k-point, away from Γ, VASP relaxed twelve defect structures with PBEsol, and then, with r²SCAN+rVV10, the best at each charge that the defect held. A relaxation stops, often at its first step in the second functional, once it is predicted to gain under 4 meV more in the first or 8 meV in the second, and that gain is counted. One that runs out of steps may have up to 50 meV left. The size correction (after Kumagai and Oba) uses a static permittivity of 9.6 to 11.0 by axis. Of three sites it is on the one that is lowest at a charge of +1, by 0.10 and 0.28 eV in PBEsol. Its other charges were started only there, and on another site its levels may differ.", "Aligned by the mean electrostatic potential, HSE06's valence-band top lies 0.28 eV below r²SCAN+rVV10's, and its conduction-band bottom 0.29 eV above r²SCAN+rVV10's, whose gap is 1.84 eV with the supercell's settings. Unless it is said below, a deep level stays put while those edges move, so its depth changes by that edge's shift.", "The level (+1/−1) takes more than one electron at once, but there the charge 0 lies 0.01 eV higher with its hole self-trapped (and its self-interaction taken out), so near that a negative U isn't shown.", "At a charge of +1, it has 1 As at 1.89 Å, where Se had 1 As at 2.30 Å, and lies 0.9 Å off the site. At a charge of −1, it has 2 Ba at 2.45 to 2.49 Å and 1 As at 2.71 Å, where Se had 1 As at 2.30 Å, and lies 1.3 Å off the site.", "These energies put the crystal 11 meV per atom above its competing phases of other formulas, which is within the functional's error, so it is taken as level with them, which narrows the chemical potentials' range or fixes them.", "The following capture's numbers are only for information, and aren't settled, since one of its two states is never stable. At a charge of 0 the defect can capture an electron from the conduction-band bottom, which frees 1.49 eV. The atoms then move, by 7.3 amu^½ Å in mass-weighted distance, and give 0.64 eV to phonons, so the emission peaks at 0.85 eV. Of that relaxation, 0.10 eV is the correction for the cell's size, mostly for the ions' polarisation beyond it. The motion and its forces are only those within the cell. By the forces that set off that motion, the phonons' mean energy is 24 meV, and so the Huang–Rhys factor is 27. That makes the band 0.29 eV wide at half its height in the cold, and 0.44 eV at 300 K. The two states' parabolas cross 0.28 eV up, which is the classical barrier to capture without light. Any error in HSE06's gap passes into these energies. This capture is at the level (0/−1), 0.93 eV above the valence-band top and 1.49 eV below the conduction-band bottom. That isn't among the levels above, since the state at a charge of 0 misses being stable by 0.01 eV where it comes nearest. In that state the hole traps itself. 27% of its orbital is on one As, with 39% in all on three Se, 9% on another As and 8% on one F nearby. The first As's 2 bonds to Se, of 2.36 Å, shorten by 0.06 Å, and its bond to As, of 2.46 Å, lengthens by 0.03 Å. The As moves 0.28 Å relative to those neighbours.", "With the Fermi level at the valence-band top, the formation energy is 1.51 eV at a charge of 0. By these runs that charge is never stable.", "Only the nearest neighbours are listed, so longer bonds may be left out. HSE06 often makes so wide a gap too narrow, by a few tenths of an eV or, in the widest, by over 2 eV, so levels may lie further from one edge or both than is given, and one just inside the true gap may be missed. The edges' error also passes into the formation energies of charged states, and of those with a shallow or localised carrier."], "on_the_method": {"known_error": "Twenty donors' levels were 0.15 eV from measured ones on average, but the seven deeper than 0.1 eV were 0.4 off and the worst 1.4; formation energies were 0.5 eV off for Schottky and Frenkel pairs, nearly all in halides, and a like calculation of neutral oxygen vacancies was 0.8 eV off."}}, "run_times": {"this_property": ["Our DFT code, r²SCAN single point (20 atoms, 24 k-points): 21 s on 4 vCPUs (AMD EPYC).", "Our DFT code, r²SCAN single point (20 atoms, 72 k-points): 15 s on 16 vCPUs (AMD EPYC).", "Our DFT code, r²SCAN single point with band energies, 4 runs (20 atoms): from 12 s (36 k-points, bands at 4 k-points) to 21 s (24 k-points, bands at 36 k-points) on 16 vCPUs (AMD EPYC), summing to 71 s.", "Our DFT code, HSE06 single point with band energies (20 atoms, 24 k-points, bands at 5 k-points): 5.6 min on 32 vCPUs (AMD EPYC).", "Our DFT code, r²SCAN DFPT Γ-point phonons, permittivity and Born charges with their ground state (20 atoms, 24 k-points, further k-points of its own for the field's response): 2.4 min on 16 vCPUs (AMD EPYC).", "pydefect, finite-size charge corrections, 36 runs: 2 to 4 s each on 4 vCPUs (AMD EPYC), summing to 98 s.", "Its runs, timed or not, include those on the perfect crystal, and any on an element, but not those behind its hull of competing phases."]}}